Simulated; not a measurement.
{"formula": "Rb2MnS2", "space_group": "Ibam", "property": "lattice thermal conductivity", "of": {"temperature_K": 300}, "method": {"name": "the phonons' Boltzmann equation with three-phonon, four-phonon and isotope scattering but none by spins, and wave-like tunnelling between branches, on forces from r²SCAN+rVV10", "program": "The DFT code, phono3py 4.13 and FourPhonon 1.3, with our own scripts for the force constants", "known_error": "In our test of r²SCAN near 300 K on 44 crystals that are bonded in three dimensions, it lay typically 13% above single crystals' measured values and 50% above polycrystals', and one in ten was off by a factor of 2. None of those was a metal or a magnet, or held hydrogen."}, "notes": ["The conductivity is a mean over directions, for the perfect lattice as it is at 0 K, whether or not that survives to this temperature.", "The force constants were fitted to the forces in 128 randomly displaced supercells, with Born charges found by perturbation theory with PBEsol+U, on the crystal as relaxed in that, with a U of 3.9 eV on Mn.", "The forces are those of the antiferromagnetic state that was calculated, at 0 K. Heat that the spins carry is left out, and so is their scattering of phonons. That scattering would lower the lattice's part, above all where the spins are disordered. In our test at 300 K, MnF₂, MnO and MnTe, and NiO and Fe₂O₃ with a U, came out at 0.7 to 1.4 times their measured conductivities, but Cr₂O₃ at 3.4 times.", "The strongest bonds set the cubic forces' share, which says little of a loosely held atom.", "The carriers' medians are weighted by the heat that each mode carries, and that of the free path needn't be the product of the other two. These medians follow whichever modes still carry the heat, so more scattering can raise them.", "The carriers' speed along a direction is only its part that way, and the figures that name no direction are of the mean.", "Branches are counted from the lowest at each wavevector.", "The phonons' mesh has 990 wavevectors, and a listed mode's share of the heat is that of all its equivalent wavevectors together. The modes nearest Γ also stand for the longer waves that the mesh misses, so their shares, and those of the lowest frequencies, depend on the mesh.", "Tunnelling between branches is in the conductivity, and is left out of the shares of the heat and of the medians.", "The heat capacity and the diffusivity too are the vibrations' alone.", "Wavevectors q are in the reciprocal axes of the conventional cell. After ≡ comes the shortest equivalent one.", "The remaining notes are on the crystal's structure and ground state.", "Without a U, the gap in r²SCAN+rVV10 of a compound with moments on an open d shell can be several times too narrow.", "r²SCAN+rVV10 can choose the wrong magnetic order, or give one to a crystal that really has none."], "values": {"conductivity_W_per_m_K": 1.4, "conductivity_by_axis_W_per_m_K": {"a": 1.2, "b": 0.79, "c": 2.3}, "isotopically_pure_conductivity_W_per_m_K": 1.5, "conductivity_in_100_nm_grains_W_per_m_K": 1.1, "conductivity_by_axis_within_one_100_nm_grain_W_per_m_K": {"a": 0.95, "b": 0.61, "c": 1.9}, "frequency_below_which_heat_is_carried_in_100_nm_grains_cm-1": {"50%": 40, "90%": 139}, "percent_of_heat_by_the_lowest_three_branches_in_100_nm_grains": 67, "lattice_thermal_diffusivity_mm2_per_s": 1.1, "isochoric_heat_capacity_MJ_per_m3_K": 1.37, "heat_carriers": {"median_free_path_nm": 17, "median_speed_km_per_s": 1.8, "median_lifetime_ps": 7.7, "percent_of_heat_capacity_that_carries_half_the_heat": 1.4}, "heat_carriers_along_the_best_direction": {"median_speed_km_per_s": 1.6, "median_lifetime_ps": 5.8, "percent_of_heat_capacity_that_carries_half_the_heat": 1.3}, "heat_carriers_along_the_worst_direction": {"median_speed_km_per_s": 1.2, "median_lifetime_ps": 11, "percent_of_heat_capacity_that_carries_half_the_heat": 0.32}, "frequency_below_which_heat_is_carried_cm-1": {"50%": 33, "90%": 122}, "percent_of_heat_by_frequency_cm-1": {"0 to 20": 20, "20 to 40": 39, "40 to 60": 17, "60 to 80": 7, "80 to 100": 4, "100 to 120": 2, "120 to 140": 2, "140 to 160": 2, "160 to 180": 1, "over 180": 5}, "percent_of_heat_by_branch": {"1": 25, "2": 26, "3": 23, "4": 2, "5": 1, "6": 1, "7 to 30": 21}, "modes_that_carry_the_most_heat": [{"branch": 3, "at": "q = (0, 1/5, 1/11)", "equivalent_wavevectors": 4, "frequency_cm-1": 23, "speed_km_per_s": 3.3, "lifetime_ps": 28, "percent_of_heat": 2.1}, {"branch": 3, "at": "q = (1/9, 1/5, 1/11)", "equivalent_wavevectors": 8, "frequency_cm-1": 30, "speed_km_per_s": 3.4, "lifetime_ps": 15, "percent_of_heat": 2.1}, {"branch": 3, "at": "q = (0, 0, 1/11)", "equivalent_wavevectors": 2, "frequency_cm-1": 21, "speed_km_per_s": 4.2, "lifetime_ps": 30, "percent_of_heat": 2.1}, {"branch": 3, "at": "q = (1/9, 0, 1/11)", "equivalent_wavevectors": 4, "frequency_cm-1": 27, "speed_km_per_s": 3.8, "lifetime_ps": 17, "percent_of_heat": 1.7}, {"branch": 3, "at": "q = (1/9, 0, 0)", "equivalent_wavevectors": 2, "frequency_cm-1": 18, "speed_km_per_s": 3.4, "lifetime_ps": 32, "percent_of_heat": 1.6}, {"branch": 1, "at": "q = (1/9, 1/5, 0)", "equivalent_wavevectors": 4, "frequency_cm-1": 12, "speed_km_per_s": 1.9, "lifetime_ps": 55, "percent_of_heat": 1.4}, {"branch": 3, "at": "q = (0, 1/5, 0)", "equivalent_wavevectors": 2, "frequency_cm-1": 20, "speed_km_per_s": 3.8, "lifetime_ps": 24, "percent_of_heat": 1.4}, {"branch": 2, "at": "q = (0, 0, 1/11)", "equivalent_wavevectors": 2, "frequency_cm-1": 10, "speed_km_per_s": 2.1, "lifetime_ps": 81, "percent_of_heat": 1.4}], "heat_capacity_weighted_anharmonic_linewidth_percent_of_frequency": 3.3, "cubic_forces_at_classical_thermal_displacements_percent_of_harmonic": 25, "four_phonon_percent_of_heat_carrying_phonons_scattering": 11, "tunnelling_percent_of_conductivity": 9}, "structure": {"cell": {"a": 7.072, "b": 13.127, "c": 6.184}, "sites": [["Rb", "8j", 0.1561, 0.3516, 0], ["Mn", "4a", 0, 0, 0.25], ["S", "8j", 0.1856, 0.0997, 0]], "relaxed_in": "r²SCAN+rVV10", "starting_structure": "a measured one from the Crystallography Open Database"}, "ground_state": {"method": "r²SCAN+rVV10", "program": "dft", "energy_above_hull_meV_per_atom": 0, "magnetic_order": "antiferromagnetic"}, "notes_on_the_results": {"notes": ["The conductivity would be 13% higher without four-phonon scattering, and 1% lower in the relaxation-time approximation.", "Our own correction for the longest sound waves, which phono3py's mesh samples poorly, gives 9% of the conductivity.", "The grains' walls are taken to scatter every phonon. The conductivity in grains includes 0.13 W/(m K) of tunnelling, which was calculated again with the walls' scattering added to the modes' widths. The values by axis within one grain include tunnelling.", "Tunnelling isn't calculated again for the mean values without four-phonon scattering and with one isotope of each element, but is held at 0.12 W/(m K).", "By the fitted force constants, the lowest optical mode at Γ is 63 cm⁻¹, moving the atoms mostly along b, with 90% of its kinetic energy on Rb; and the lowest mode of the waves that double the cell, at the zone-boundary point q = (0, 0, 1) ≡ (0, 1, 0), is 18 cm⁻¹, moving the atoms mostly along c, with 55% of its kinetic energy on Rb, 24% on S and 21% on Mn. Under 40 cm⁻¹ the fit can be off by tens of cm⁻¹, and can hide a weak instability. A mode can be low because its atoms are heavy, so these shares needn't show which atom is held most loosely.", "A separate calculation of its harmonic spectrum, by frozen waves, found no imaginary mode at its own wavevectors."]}, "run_times": {"this_property": ["Drawing of randomly displaced supercells: 1 s on 4 vCPUs (AMD EPYC).", "r²SCAN+rVV10 single point, 132 runs (spin-polarised): from 10 s (30 atoms, 6 k-points) to 40 s (50 atoms, 12 k-points) on 16 vCPUs (AMD EPYC), summing to 42 min.", "PBEsol+U single point, 2 runs (10 atoms, spin-polarised): 10 s (32 k-points) and 20 s (128 k-points) on 4 vCPUs (AMD EPYC).", "PBEsol+U relaxation (10 atoms, 32 k-points, spin-polarised, 5 steps): 19 s on 4 vCPUs (AMD EPYC).", "PBEsol+U single point with band energies (10 atoms, 128 k-points, bands at 61 k-points, spin-polarised): 16 s on 16 vCPUs (AMD EPYC).", "PBEsol+U single point with band energies (10 atoms, 128 k-points, bands at 11 k-points, spin-polarised): 23 s on 4 vCPUs (AMD EPYC).", "PBEsol+U DFPT permittivity and Born charges with their ground state (10 atoms, 48 k-points, further k-points of its own for the field's response, spin-polarised): 28 s on 16 vCPUs (AMD EPYC).", "phono3py and FourPhonon, phonon Boltzmann transport with three-phonon scattering and randomly sampled four-phonon processes, after a fit of force constants to given forces (10 atoms, 990 three-phonon q-points): 3.2 min on 16 vCPUs (Intel Xeon).", "Together these used 12 vCPU-hours."]}}